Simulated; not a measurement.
{"formula": "HfZrO4", "space_group": "P-4m2", "property": "surface energy and band edges", "of": {"face": "(0 0 1)", "terminations": ["O, with Hf at 1.02 Å beneath it as cut", "O, with Zr at 1.03 Å beneath it as cut"]}, "method": {"name": "r²SCAN on a slab, with HSE06 for the band edges that are marked so", "program": "dft", "known_error": "In our tests on ten faces, ionisation energies were on average 0.4 eV off in HSE06 and 0.8 in r²SCAN, and up to 1.1 and 1.7 too low (MgO), and seven faces' affinities 0.3 and 0.4 eV off on average, and up to 0.9 and 1.2; the surface energy is untested."}, "notes": ["The band edges are the crystal's own, and leave out the face's states in the gap, which either side may hold.", "The cut breaks 15.5 Hf–O (2.39 Å) and 15.5 Zr–O (2.40 Å) bonds per nm², for the two new faces together.", "The slab's two sides differ, so its energy and stress are their means, and any pair of numbers is in the order of the terminations.", "The slab is bare and stoichiometric. A learned potential (PET-OMat) chose its cut and starting positions, from which r²SCAN relaxed it, with its middle held. A reconstruction may have been missed.", "The values leave out spin–orbit coupling.", "The remaining notes are on the crystal's structure and ground state.", "The gap in r²SCAN is typically 20 to 30% too narrow, by our tests."], "structure": {"cell": {"a": 3.589, "c": 5.215}, "sites": [["Hf", "1a", 0, 0, 0], ["Zr", "1c", 0.5, 0.5, 0.5], ["O", "2g", 0, 0.5, 0.1951], ["O", "2g", 0, 0.5, 0.6979]], "relaxed_in": "r²SCAN", "starting_structure": "an ordered model of a disordered alloy, made by putting other elements into a structure from the Materials Project or the Crystallography Open Database and relaxing it with the learned potential PET-OMat", "slab": {"atoms": 24, "thickness_A": 20.9, "surface_cell": {"a": 3.59, "b": 3.59, "gamma": 90.0}}}, "values": {"mean_surface_energy_J_per_m2": 1.42, "ionisation_energy_eV": [8.33, 8.18], "electron_affinity_eV": [3.48, 3.33], "ionisation_energy_hse06_eV": [9.06, 8.92], "electron_affinity_hse06_eV": [3.1, 2.96], "filled_surface_states_above_valence_top_eV": 0.76, "empty_surface_states_below_conduction_bottom_eV": 0.3, "mean_tensile_surface_stress_averaged_over_directions_N_per_m": 2.2, "outer_atoms_move_out_from_slab_middle_A": [{"O": -0.04}, {"O": -0.04}]}, "ground_state": {"method": "r²SCAN", "program": "dft", "energy_above_hull_meV_per_atom": 38, "magnetic_order": "none"}, "run_times": {"this_property": ["The learned potential PET-OMat, first guess at the structure, which DFT may not use (6 atoms): 11 s on 4 vCPUs (Intel Xeon).", "The learned potential PET-OMat, screening and relaxations of candidate slabs, 3 runs (at most 128 atoms): from 67 s (1 face) to 4.3 min (12 faces) on 16 vCPUs, summing to 6.6 min.", "r²SCAN single point, 4 runs (cell with vacuum): from 20 s (42 atoms, 24 k-points) to 23 s (48 atoms, 18 k-points) on 16 vCPUs (AMD EPYC), summing to 86 s.", "r²SCAN single point, 11 runs: from 6 s (6 atoms, 180 k-points) to 36 s (30 atoms, 24 k-points, cell with vacuum) on 4 vCPUs (AMD EPYC), summing to 3.5 min.", "r²SCAN relaxation in a fixed cell, 5 runs (cell with vacuum): from 7 s (24 atoms, 25 k-points, 5 steps) to 26 s (42 atoms, 15 k-points, 6 steps) on 16 vCPUs (AMD EPYC), summing to 94 s.", "r²SCAN relaxation in a fixed cell (18 atoms, 25 k-points, cell with vacuum, 4 steps): 17 s on 4 vCPUs (AMD EPYC).", "r²SCAN single point with band energies, 3 runs (cell with vacuum): from 14 s (24 atoms, 36 k-points, bands at 49 k-points) to 49 s (48 atoms, 18 k-points, bands at 28 k-points) on 16 vCPUs (AMD EPYC), summing to 1.7 min.", "r²SCAN single point with band energies, 2 runs (6 atoms, bands at 1 k-point): 5 s (72 k-points) and 6 s (108 k-points) on 4 vCPUs (AMD EPYC).", "HSE06 single point with band energies (6 atoms, 72 k-points, bands at 2 k-points): 8 s on 16 vCPUs (AMD EPYC).", "HSE06 single point, 3 runs (cell with vacuum): from 63 s (18 atoms, 16 k-points) to 4.6 min (30 atoms, 8 k-points) on 16 vCPUs (AMD EPYC), summing to 9.6 min.", "Together these used 5.9 vCPU-hours.", "These runs were for 3 cuts of its faces together."]}}